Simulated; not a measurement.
{"film": "amorphous Sn–Zn oxide (Sn:Zn = 1:1)", "defect": "a proton", "series": "Protons in whole cells of amorphous oxides, from film to film", "method": "Plane-wave PAW DFT in our DFT code, at the one k-point (¼, ¼, ¼) and at the film's own fixed lattice. r²SCAN found the structures, with the middle of a smooth cutoff at 330 eV in the searches and then at 540 eV. HSE06, DD-PBE0 and HISS are single points at those structures, at 510 eV. DD-PBE0 has 1/ε∞ = 0.263 of exact exchange, by the film's calculated ε∞, and HISS is a double range-separated hybrid. An even number of electrons was relaxed without spin, and then tested for a lower magnetic state in r²SCAN, but not in the hybrids. \"HSE06, relaxed\" has each structure converged again in HSE06. The search alone was at the k-point (½, ½, ½). A site is named by the metals about its O in the perfect film. The proton was relaxed from three starts on every O, and from more on the lower ones, with no anneal of the film. The hydride was relaxed in holes throughout the cell, and again about the lowest. A minimum or a hop wasn't kept if its atoms that move over 0.5 Å are 20 or more, and form a chain across the cell, and so join their own images. A glass can relax for good when it's disturbed. So at low or limiting minima the defect was undone and the film relaxed, and any gain of over 0.05 eV was added back there, and at each minimum that is nearer to that film than to the first. That test can miss a gain, so a low site may still owe some of its depth to one. It can also find a gain that a form hadn't taken, which puts that form too high. At −1, H was also searched throughout the cell as a hydroxyl beside two electrons that metals trap, mostly by drawing two metals together as the O between them made way, or by making room for a lone pair on any Sn, Sb or Ge. That search was at (¼, ¼, ¼), and passed over any form whose undoing left the glass itself lower. Each such form has its own correction for images. It had no hops, so how fast it arises is unknown. Hops between those minima were then tried in rounds, the likeliest to carry the flow first, by nudged elastic bands or from guessed saddles, and each saddle was converged and relaxed down both sides. It gets the lesser of their gains, and lies no lower than either. A converged elastic band also joins its own ends, at its top, and a low one that failed to was run longer, with twice the images. A band can step over a narrow saddle or a gain, or pass through a minimum or a hop that spans the cell, and so may join its ends too low. The search paired only minima whose O lie within 3.5 Å in the perfect film, and tried at most two hops between two O. But the film can shift two O together, so a last stage also allowed pairs whose O lie further apart, and any hop that was guessed to be low. It tried those that were likely to lower the way across, in up to six rounds. The long-range barrier is the top of the lowest way that was found from a site to its own periodic image, over the cell's lowest site, without the zero-point energy. The diffusivity D is that of one defect in equilibrium on the whole periodic network, as the mean of three axes. The search aims at the lowest way in any direction, so D is often that of one channel, which repeats from cell to cell. Rates are from harmonic transition-state theory with quantum modes and no thermal expansion, times Skodje and Truhlar's tunnelling factor for a parabolic barrier. A prefactor is one saddle's rate divided by exp(−barrier/kT), so it includes the zero-point energy, which the barrier leaves out. Every method's rate has r²SCAN's prefactor, in which any other mode within 15 cm⁻¹ of zero counts as 15. The modes are the whole cell's, at the search's settings. A site's share of the time includes its vibrations' free energy, and a rate from the lowest site counts only for that site's share. Only the sites and saddles that matter most were converged at 540 eV, and have their own hybrids and modes. The rest keep the search's energies, moved as those moved on average, though a hybrid can reorder them by a few tenths of an eV. A step's free energy is never taken as lower than that of either end. Where unconverged minima more than halved D in that way, the weightiest were converged too. A missed hop would make D too low, and a missed deeper site too high. A real film also has rarer and deeper sites than one cell, and other defects that trap, so fewer defects should move more slowly there. A formation energy has the Fermi level at the same method's conduction edge, with the atoms at rest, counts O from ½O₂ and H from ½H₂, and has Kumagai and Oba's correction for a charge's images, as the mean over the cell's converged structures at that charge. The level is the Fermi level at which the lowest forms that were found at the two charges tie, wherever they lie in the cell. It's counted from that edge, so one in the gap is negative. D at the edge is for the Fermi level at the conduction edge, if the proton freely becomes the cell's lowest hydride or, where that was searched, its lowest hydroxyl beside two trapped electrons, which are assumed not to move. It counts H's own three modes in each. A hydride can in fact hop, which may raise it by several decades where the (+1/−1) level is in the gap, while a lower form at −1 would lower it. A metal counts as bonded to O and to H within 2.6 and 2.35 Å for Sn and 2.5 and 2.25 Å for Zn. A bond to O is broken or made if it passes that by 0.15 Å on both sides.", "film's_making": "The film is modelled by 6 cubic and periodic cells of 155 atoms, with no surface and no hydrogen of their own. They're fully oxidised (Sn at +4, Zn at +2), so no cation dopes them, and they have no carriers. A learned potential cooled each from a melt, at 30 K/ps from 1,900 to 700 K, at no pressure. Its cations began mixed at random, and cells so small can't show whether they would separate. r²SCAN relaxed the cells to zero pressure, though a cube keeps a shear stress, mostly of 1 to 2 GPa, and aged them: it put a vacancy (neutral, and +2) or a proton at each O, or a hydride beside each metal atom, relaxed, undid that and relaxed again, and kept forms that were over 0.04 eV lower with no O–O or metal–metal bond. A wider search can still find lower ones. A sputtered or ALD film isn't made so, and its structure may differ.", "known_errors": "The following tests are of the same methods in amorphous In–Ga–Zn oxides, and not in this film. In six cells of different compositions, r²SCAN's search went on with more starts at every O and about 70% more hops, but within its limits on which minima it pairs. That moved the barrier by at most 0.04 eV (3%), and D at 300 °C by at most 0.4 of a decade. An anneal by a learned potential, of 32 ps at up to 900 K, then led to a deeper site in two, by 0.12 and 0.18 eV (9 and 15% of the barrier, and about a decade in D), or in all six, by up to 0.5, if changes that span the cell count. In 14 cells the lowest site and the two weightiest saddles were converged again in a cell eight times as large, in r²SCAN at the lower cutoff and with no new search. The heights of 27 saddles moved by 0.12 eV (root mean square; 9% of the mean barrier), and by up to 0.3, while 1 didn't converge. None of those cells was of lowered density. Some of a site's depth in a hybrid may be a gain of the film's that r²SCAN lacks. The remaining tests were of single hops in such films. At the full cutoff and with opposite finite differences, 12 hops' r²SCAN prefactors moved by 0.08 of a decade (root mean square; 20%), but the harmonic approximation itself wasn't tested. At the same structures, 31 r²SCAN barriers differed in VASP by 0.05 eV (root mean square; 6%). Against the RPA at the same structures, 36 barriers of defects with H were on average 12% lower in r²SCAN, and 7 to 8% in HSE06 and DD-PBE0, while HISS's scattered by 12%. For 24 of bare vacancies, the root mean square difference was 5% in HSE06 and DD-PBE0, 10% in r²SCAN and 14% in HISS.", "lab_check": "Nothing that this method gives for defects in this film has been checked against measurements. Against six measured amorphous oxides with Sn or Mg, HSE06's gaps were on average 31% too narrow, and HISS's and DD-PBE0's 12 and 15% off (root mean squares). What follows is of the same method in oxides of In, Ga and Zn alone. For H⁺ in crystalline In₂O₃, HSE06's diffusivity at 450 °C was 6 times the measured one, within our bar of 30 times, but its activation energy was 44% (0.21 eV) too high, which misses our bar of 25%. In amorphous InGaZnO₄, HSE06's diffusivity (a geometric mean of eight cells) was off from four measured ones by a factor of 12 (from the logarithms' root mean square), within the bar of 30, being about 12 times too low at 100 °C and 19 times too high at 400. Its activation energy was 54% (0.44 eV) over the slope through those four, which misses the bar of 25%, and the other methods' were 46 to 68% over. The search was widened after the first comparison, in which HSE06 had a factor of 14 and 61%. The four are from one study, by way of a later paper's figure, of films rich in H whose ratio we took to be 1:1:1, and don't lie on one line: deuterium's slope up to 200 °C is 0.89 eV, and H's from 300 °C is 1.29. In crystalline ZnO, where we set no bar as measured slopes disagree, HSE06's diffusivity at 300 °C was about 85 times two measured ones, which traps may lower. Models of films' anneals and transistors' drift that were built on like calculations have missed their tests against measurements.", "cell": {"name": "cell 6", "atoms": "Sn31 Zn31 O93", "side_Å": 12.39, "film's_density_g/cm³": 6.2, "defects_per_cm³": "5e+20"}, "search": "420 relaxations and 450 tried hops gave 295 minima and 327 saddles that were kept. Of those, 5 sites and 9 tops were converged at 540 eV and kept, which in r²SCAN at 300 °C have 99% of the defect's time and 61% of the resistance. The main ones are given.", "lowest_sites": [{"site": "O 103 (Sn2)", "hydrogen": [{"nearest_O_Å": 1.013, "next_O_Å": 1.55, "between_those_O_Å": 2.55, "nearest_O's_metals": "Sn at 2.02 Å (5 O), Sn at 2.10 Å (6 O)", "Bader_charge_e": 0.65}], "film's_change": {"furthest_move": "Zn by 0.56 Å", "move_over_0.5_Å": "1 Zn", "bonds_made": "1 Zn–O"}, "over_the_lowest_eV": {"r²SCAN": 0.0, "HSE06": 0.0, "DD-PBE0": 0.0, "HISS": 0.0, "HSE06, relaxed": 0.0}, "share_of_the_defect's_time_in_r²SCAN": {"100 °C": "94%", "400 °C": "44%"}}, {"site": "O 114 (SnZn2)", "hydrogen": [{"nearest_O_Å": 0.977, "next_O_Å": 1.87, "between_those_O_Å": 2.77, "nearest_O's_metals": "Zn at 1.97 Å (5 O), Sn at 2.14 Å (6 O), Zn at 2.36 Å (5 O)", "Bader_charge_e": 0.6}], "film's_change": {"furthest_move": "Zn by 0.26 Å"}, "over_the_lowest_eV": {"r²SCAN": 0.1, "HSE06": 0.09, "DD-PBE0": 0.09, "HISS": 0.07, "HSE06, relaxed": 0.09}, "share_of_the_defect's_time_in_r²SCAN": {"100 °C": "2%", "400 °C": "7%"}}, {"site": "O 142 (Sn2Zn)", "hydrogen": [{"nearest_O_Å": 0.987, "next_O_Å": 1.68, "between_those_O_Å": 2.66, "nearest_O's_metals": "Zn at 1.97 Å (4 O), Sn at 2.05 Å (6 O)", "Bader_charge_e": 0.62}], "film's_change": {"furthest_move": "Sn by 0.86 Å", "move_over_0.5_Å": "1 Sn and 1 O", "bonds_broken": "2 Sn–O", "bonds_made": "1 Sn–O and 2 Zn–O"}, "over_the_lowest_eV": {"r²SCAN": 0.26, "HSE06": 0.3, "DD-PBE0": 0.31, "HISS": 0.38, "HSE06, relaxed": 0.29}, "share_of_the_defect's_time_in_r²SCAN": {"100 °C": "3%", "400 °C": "38%"}}], "lowest_way_across_in_r²SCAN": {"steps": 12, "sites": "O 108 (Sn2Zn), O 150 (SnZn2), O 95 (SnZn3), O 127 (Sn2Zn), O 99 (Zn3), O 82 (Sn2Zn), O 108 (Sn2Zn)"}, "limiting_steps": [{"step": "the proton moves to another O", "top": "a saddle", "sites": ["SnZn2", "Sn2Zn"], "H_moves_Å": 1.97, "film's_change": {"furthest_move": "Zn by 0.94 Å", "move_over_0.5_Å": "1 Zn", "bonds_broken": "1 Zn–O", "bonds_made": "1 Sn–O and 1 Zn–O"}, "hydrogen": [{"nearest_O_Å": 1.11, "next_O_Å": 1.36, "between_those_O_Å": 2.46, "nearest_O's_metals": "Sn at 2.13 Å (5 O), Sn at 2.22 Å (6 O), Zn at 2.23 Å (4 O)", "Bader_charge_e": 0.61}], "atoms_within_3.5_Å_of_the_moving_H_xyz": "H 0.00 0.00 0.00; O 0.90 0.60 -0.27; O -1.06 -0.67 0.53; Zn 1.37 -1.04 1.16; Sn -2.30 0.50 -0.56; Sn 0.40 2.67 0.37; O 0.98 0.16 2.68; Sn 2.02 0.31 -2.05; O -1.54 2.41 -0.45; O -1.97 -0.35 -2.30; O 1.28 -2.78 0.28; O 1.09 -1.46 -2.50; Zn -1.63 -1.40 2.33; O -0.85 2.41 1.98; Zn -0.88 -1.88 -2.61", "imaginary_wavenumber_cm⁻¹": 271, "over_the_lowest_site_eV": {"r²SCAN": 1.22, "HSE06": 1.27, "DD-PBE0": 1.28, "HISS": 1.43, "HSE06, relaxed": 1.26}, "prefactor_from_r²SCAN's_lowest_site_THz": {"100 °C": 4700.0, "200 °C": 2600.0, "300 °C": 1800.0, "400 °C": 1400.0}, "share_of_the_network's_resistance_in_r²SCAN": {"100 °C": "48%", "400 °C": "34%"}, "sets_the_barrier_in": ["r²SCAN"]}, {"step": "the proton moves to another O", "top": "a saddle", "sites": ["Sn3Zn", "Sn2Zn2"], "H_moves_Å": 2.36, "film's_change": {"furthest_move": "O by 0.54 Å", "move_over_0.5_Å": "1 O", "bonds_made": "2 Sn–O"}, "hydrogen": [{"nearest_O_Å": 1.18, "next_O_Å": 1.23, "between_those_O_Å": 2.34, "nearest_O's_metals": "Zn at 1.99 Å (4 O), Sn at 2.10 Å (6 O), Zn at 2.11 Å (4 O)", "Bader_charge_e": 0.58}], "atoms_within_3.5_Å_of_the_moving_H_xyz": "H 0.00 0.00 0.00; O 0.20 -0.95 0.68; O -0.46 1.13 -0.18; Zn 1.66 0.53 1.06; Sn -1.57 -0.16 1.48; O -2.36 -0.76 -0.28; Sn -1.62 0.82 -1.76; Zn 0.67 -2.44 -0.55; O 2.52 0.56 -0.64; O 0.11 0.29 -2.81; O -0.62 1.17 2.56; O 1.84 -1.81 -2.10; O 1.71 2.44 1.52; Sn 2.14 0.29 -2.62; Sn -0.31 2.95 1.66; O 2.33 -0.54 2.49", "imaginary_wavenumber_cm⁻¹": 754, "over_the_lowest_site_eV": {"r²SCAN": 1.33, "HSE06": 1.29, "DD-PBE0": 1.3, "HISS": 1.32, "HSE06, relaxed": 1.28}, "prefactor_from_r²SCAN's_lowest_site_THz": {"100 °C": 530.0, "200 °C": 290.0, "300 °C": 210.0, "400 °C": 160.0}, "share_of_the_network's_resistance_in_r²SCAN": {"100 °C": "3%", "400 °C": "7%"}}, {"step": "the proton turns on its O", "top": "a saddle", "sites": ["Sn2Zn"], "H_moves_Å": 2.15, "film's_change": {"furthest_move": "O by 0.52 Å", "move_over_0.5_Å": "1 O"}, "hydrogen": [{"nearest_O_Å": 0.969, "next_O_Å": 2.18, "between_those_O_Å": 2.83, "nearest_O's_metals": "Sn at 2.15 Å (6 O), Sn at 2.27 Å (5 O), Zn at 2.37 Å (5 O)", "Bader_charge_e": 0.56}], "atoms_within_3.5_Å_of_the_moving_H_xyz": "H 0.00 0.00 0.00; O -0.97 -0.01 0.07; O 1.10 1.40 -1.25; O 1.00 0.85 1.87; Zn 1.55 -1.83 0.69; Sn -0.93 1.46 1.80; Sn -1.42 -1.81 -1.02; O 0.62 -2.21 -1.04; Zn -1.03 1.92 -1.30; Zn 2.29 1.28 0.37; Sn 1.53 -0.57 -2.13; O -0.48 -0.66 -2.64; O 2.67 -0.58 -0.37; O 0.10 -2.39 1.72; O -1.18 2.92 0.46; O -2.71 0.72 2.08", "imaginary_wavenumber_cm⁻¹": 126, "over_the_lowest_site_eV": {"r²SCAN": 0.97, "HSE06": 0.96, "DD-PBE0": 0.96, "HISS": 0.97, "HSE06, relaxed": 0.95}, "prefactor_from_r²SCAN's_lowest_site_THz": {"100 °C": 8.2, "200 °C": 9.4, "300 °C": 10.0, "400 °C": 11.0}, "share_of_the_network's_resistance_in_r²SCAN": {"100 °C": "1%", "400 °C": "6%"}}, {"step": "the film rearranges about the defect", "top": "a saddle", "sites": ["SnZn3"], "H_moves_Å": 0.53, "film's_change": {"furthest_move": "Zn by 1.13 Å", "move_over_0.5_Å": "1 Zn, 1 Sn and 1 O", "bonds_broken": "2 Sn–O and 2 Zn–O", "bonds_made": "1 Sn–O and 2 Zn–O"}, "hydrogen": [{"nearest_O_Å": 0.979, "next_O_Å": 1.92, "between_those_O_Å": 2.73, "nearest_O's_metals": "Zn at 2.04 Å (5 O), Zn at 2.06 Å (3 O), Sn at 2.12 Å (6 O)", "Bader_charge_e": 0.61}], "atoms_within_3.5_Å_of_the_moving_H_xyz": "H 0.00 0.00 0.00; O 0.12 -0.39 0.89; O -1.31 0.04 -1.40; Zn -1.94 -0.48 0.99; O 1.47 1.71 -0.20; Zn 0.62 -2.26 0.23; O 1.14 -1.55 -1.52; Sn 1.80 0.74 1.53; O -1.70 1.99 0.44; Sn 0.20 -0.18 -2.68; Zn -0.36 2.56 -0.92; O 0.79 1.79 -2.61; O -1.76 0.24 2.80; O -1.26 -2.95 0.93; O 3.27 -0.48 0.51; O 0.53 2.04 2.65", "imaginary_wavenumber_cm⁻¹": 83, "over_the_lowest_site_eV": {"r²SCAN": 1.21, "HSE06": 1.23, "DD-PBE0": 1.24, "HISS": 1.29, "HSE06, relaxed": 1.23}, "prefactor_from_r²SCAN's_lowest_site_THz": {"100 °C": 36.0, "200 °C": 39.0, "300 °C": 42.0, "400 °C": 44.0}, "share_of_the_network's_resistance_in_r²SCAN": {"100 °C": "0%", "400 °C": "0%"}, "sets_the_barrier_in": ["HSE06", "DD-PBE0", "HISS", "HSE06, relaxed"]}], "long-range_barrier_eV": {"r²SCAN": 1.22, "HSE06": 1.23, "DD-PBE0": 1.24, "HISS": 1.29, "HSE06, relaxed": 1.23}, "its_range_across_methods": {"eV": 0.07, "percent_of_their_mean": 5}, "that_barrier_plus_the_lowest_site's_formation_energy_eV": {"r²SCAN": -0.15, "HSE06": 0.01, "DD-PBE0": 0.36, "HISS": 0.41, "HSE06, relaxed": 0.06}, "level_(+1/−1)_between_the_lowest_forms,_with_H⁻_alone_at_−1,_from_the_conduction_edge_eV": {"r²SCAN": 1.27, "HSE06": 1.11, "DD-PBE0": 0.75, "HISS": 0.68, "HSE06, relaxed": 1.05}, "methods_agree_on_that_one's_sign": true, "note_on_it": "In r²SCAN it rests on a shallow trap, whose electrons the band may take in a larger cell.", "diffusivity": {"100 °C": {"log10_of_D_in_cm²/s": {"r²SCAN": -16.3, "HSE06": -16.5, "DD-PBE0": -16.6, "HISS": -17.9, "HSE06, relaxed": -16.5}, "range_in_decades": 1.6, "log10_of_D_at_the_edge": "the same", "proton's_over_deuteron's_in_r²SCAN": 1.0}, "200 °C": {"log10_of_D_in_cm²/s": {"r²SCAN": -13.1, "HSE06": -13.2, "DD-PBE0": -13.3, "HISS": -14.3, "HSE06, relaxed": -13.2}, "range_in_decades": 1.2, "log10_of_D_at_the_edge": "the same", "proton's_over_deuteron's_in_r²SCAN": 1.1}, "300 °C": {"log10_of_D_in_cm²/s": {"r²SCAN": -11.1, "HSE06": -11.1, "DD-PBE0": -11.2, "HISS": -12.0, "HSE06, relaxed": -11.1}, "range_in_decades": 1.0, "log10_of_D_at_the_edge": "the same", "proton's_over_deuteron's_in_r²SCAN": 1.1}, "400 °C": {"log10_of_D_in_cm²/s": {"r²SCAN": -9.7, "HSE06": -9.7, "DD-PBE0": -9.7, "HISS": -10.4, "HSE06, relaxed": -9.7}, "range_in_decades": 0.7, "log10_of_D_at_the_edge": "the same", "proton's_over_deuteron's_in_r²SCAN": 1.2}}, "Arrhenius_fit_of_D": {"activation_energy_eV": {"r²SCAN": 1.11, "HSE06": 1.14, "DD-PBE0": 1.14, "HISS": 1.24, "HSE06, relaxed": 1.13}, "log10_of_D0_in_cm²/s": {"r²SCAN": -1.3, "HSE06": -1.2, "DD-PBE0": -1.2, "HISS": -1.1, "HSE06, relaxed": -1.2}}, "notes": ["The defect was undone at 47 minima of charge +1, and the film gained under 0.05 eV at each.", "At 1 of the sites and tops that matter the run at the full cutoff failed or moved away, so the search's energy stands in."], "run_times": ["rough r²SCAN relaxations of a search, in our DFT code, 53 runs (155 atoms): 33 to 239 s each on 4 vCPUs (AMD EPYC, Intel Xeon).", "rough r²SCAN searches for saddles, from guesses or nudged elastic bands, with their descents, in our DFT code, 442 runs (156 atoms): 68 to 3,561 s each on 4 vCPUs (AMD EPYC, Intel Xeon).", "r²SCAN relaxation and single point, in our DFT code, 7 runs (156 atoms): 140 to 494 s each on 8 vCPUs (AMD EPYC).", "single points in HSE06, DD-PBE0, HISS, with the search for lower states, in our DFT code, 15 runs (156 atoms): 38 to 54 s each on one H100.", "HSE06 relaxation and single point, in our DFT code, 7 runs (156 atoms): 22 to 30 s each on one H100.", "the whole cell's rough r²SCAN force constants, by finite differences, in our DFT code, 13 runs (156 atoms): 110 to 143 s each on one H100.", "r²SCAN saddle search and single point, in our DFT code, 8 runs (156 atoms): 181 to 709 s each on 8 vCPUs (AMD EPYC, Intel Xeon).", "HSE06 saddle search and single point, in our DFT code, 8 runs (156 atoms): 27 to 36 s each on one H100.", "the molecule H₂ in each method, in our DFT code (2 atoms): 148 s on 8 vCPUs (AMD EPYC)."]}